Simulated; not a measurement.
{"formula": "Sr3RuO6", "space_group": "R-3", "property": "surface energy and work function", "of": {"face": "(1 1 -2 0)", "terminations": ["SrO (out of SrO2), with SrO2 at 0.58 Å and 2 O at 0.95 Å beneath it as cut", "O (out of SrO2), with 2 Sr at 0.86 Å, SrO2 at 1.75 Å and SrO2 at 2.35 Å beneath it as cut"]}, "method": {"name": "r²SCAN on a slab", "program": "dft", "known_error": "In our r²SCAN tests on four faces of Fe and Ni, work functions were 0.25 to 1.0 eV too low, and Fe's mean surface energy matched measurement; other magnets' are untested."}, "notes": ["The slab was started in the crystal's magnetic order, and no other was tried at the face.", "The surface stress is rough: in our test on one face of a metal, it went from 0.8 to 1.9 N/m with the mesh and the thickness.", "The moments are sizes, for each element's outermost atoms, however deep those lie. Each is within a sphere whose radius is about 0.4 of its atom's shortest bond, so a change in that bond at the face changes the value by that alone.", "The cut shares one plane's atoms unevenly between the two sides, and a face that ends in a whole plane can have very different values.", "The cut breaks 14.0 Sr–O (2.46 to 2.56 Å) and 1.6 Ru–O (1.93 Å) bonds per nm², for the two new faces together.", "The slab's two sides differ, so its energy and stress are their means, and any pair of numbers is in the order of the terminations.", "The slab is bare and stoichiometric. A learned potential (PET-OMat) chose its cut and starting positions, from which r²SCAN relaxed it, with its middle held. A reconstruction may have been missed, and no other thickness was tried.", "The remaining notes are on the crystal's structure and ground state.", "Without a U, r²SCAN can turn an insulating oxide or halide with moments into a metal.", "r²SCAN can give a metal moments that are too large, or that the real one lacks, and can choose the wrong order."], "caution": "The crystal's structure or ground state is in some doubt; see the notes after the results.", "structure": {"cell": {"a": 9.814, "c": 11.336}, "sites": [["Sr", "18f", 0.0414, 0.2696, 0.2021], ["Ru", "3a", 0, 0, 0], ["Ru", "3b", 0, 0, 0.5], ["O", "18f", 0.0256, 0.1755, 0.4061], ["O", "18f", 0.0266, 0.1728, 0.9018]], "relaxed_in": "r²SCAN", "starting_structure": "a calculated one from the Alexandria database", "slab": {"atoms": 60, "thickness_A": 14.7, "surface_cell": {"a": 6.81, "b": 9.45, "gamma": 93.2}}}, "values": {"mean_surface_energy_J_per_m2": 0.8, "work_function_eV": [3.89, 3.56], "mean_tensile_surface_stress_averaged_over_directions_N_per_m": 0.3, "outer_atoms_move_out_from_slab_middle_A": [{"O": 0.06, "Sr": -0.12}, {"O": -0.31}], "moment_within_spheres_of_topmost_atoms_μB": [{"Ru": 0.83}, {"Ru": 1.05}], "their_moment_within_spheres_in_the_crystal_μB": [{"Ru": 1.11}, {"Ru": 1.11}]}, "ground_state": {"method": "r²SCAN", "program": "dft", "energy_above_hull_meV_per_atom": 49, "magnetic_order": "ferromagnetic"}, "notes_on_the_results": {"notes": ["The remaining notes are on the crystal's structure and ground state.", "The crystal lies 49 meV per atom above another structure of this formula, one built by analogy with a form of Sr₃WO₆, in space group P1.", "The Ru ions lie on a symmetry axis and, by a rough count from the net moment, may have their d level partly filled. Uniform strains that split it led to no clearly lower state, but no run started from a Jahn–Teller distortion that alternates from ion to ion. So r²SCAN could have missed a gap that needs such a distortion, or an order of the orbitals or charges.", "The ground state leaves out spin–orbit coupling, which is strong on Ru, and can change or remove the moments, and with them the order and any gap."]}, "run_times": {"this_property": ["The learned potential PET-OMat, first guess at the structure, which DFT may not use (20 atoms): 8 s on 4 vCPUs (AMD EPYC).", "The learned potential PET-OMat, screening and relaxations of candidate slabs, 4 runs: from 1.7 min (at most 96 atoms, 1 face) to 4.8 min (at most 170 atoms, 2 faces) on 16 vCPUs, summing to 15 min.", "r²SCAN relaxation in a fixed cell, 4 runs (spin-polarised, cell with vacuum): from 4.9 min (40 atoms, 36 k-points, 6 steps) to 8.4 min (60 atoms, 24 k-points, 12 steps) on 16 vCPUs (AMD EPYC), summing to 25 min.", "r²SCAN single point, 7 runs (spin-polarised): from 1.9 min (20 atoms, 640 k-points) to 8.6 min (100 atoms, 24 k-points, cell with vacuum) on 16 vCPUs (AMD EPYC), summing to 31 min.", "Together these used 19 vCPU-hours.", "These runs were for 4 cuts of its faces together."]}}